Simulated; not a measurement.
{"formula": "Y2Ti2O7", "space_group": "Fd-3m", "property": "the elastic constants, and the bulk, shear and Young's moduli", "method": {"name": "small strains, starting from the crystal as relaxed in PBEsol", "program": "our DFT code", "run_in": "PBEsol", "as_run": ["Our DFT code strained the relaxed crystal, in PBEsol."], "in_general": "The cell is strained slightly along each independent direction, its atoms are relaxed, and the elastic constants are read from the stresses, in the ground state's own method and magnetic order. The moduli are Hill's means for a dense polycrystal at 0 K. They say how a perfect crystal gives at first, and nothing of when it yields or breaks. Our DFT code, VASP or ABINIT gives the forces and stresses, and our own scripts fit the constants to them. Outside our DFT code they also relax the atoms, and they correct VASP's stress for its cutoff."}, "notes": ["Our DFT code strained the relaxed crystal, in PBEsol."], "values": {"bulk_modulus_in_GPa": 200, "shear_modulus_in_GPa": 106, "Young's_modulus_in_GPa": 271}, "structure": {"origin_choice": 2, "cell": {"a": 10.047}, "sites": [["Y", "16c", 0, 0, 0], ["Ti", "16d", 0.5, 0.5, 0.5], ["O", "8a", 0.125, 0.125, 0.125], ["O", "48f", 0.4196, 0.125, 0.125]], "relaxed_in": "PBEsol", "starting_structure": "a measured one from the Crystallography Open Database"}, "notes_on_the_results": {"notes": ["Elastic constants in GPa (atoms relaxed under strains of about 1%): C₁₁ = 352, C₁₂ = 124, C₄₄ = 101.", "A polycrystal, by Hill's mean: bulk modulus 200 GPa, shear modulus 106 GPa, Young's modulus 271 GPa, Poisson's ratio 0.27."]}, "run_times": {"this_calculation": ["Our DFT code, PBEsol relaxation in a fixed cell for the elastic constants, 2 runs (22 atoms, 4×4×4 k-mesh): 24 s (4 steps) and 29 s (5 steps) on 4 vCPUs (Intel Xeon)."]}}